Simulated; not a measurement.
{"formula": "BaIrSn2", "space_group": "Cmcm", "property": "relaxed structure and formation energy", "method": {"name": "r²SCAN", "program": "dft", "known_error": "On alloys and other crystals with few anions or none in our tests, it missed measured formation enthalpies by 0.05 eV per atom and volumes by 1.5% on average. Its competing phases and elements may have used one too. Put on one zero, their energies agreed within 0.13 meV per atom in nine of ten, but about one magnetic run in fifty ended in another state."}, "notes": ["A learned potential took the relaxation's first steps, and DFT finished it. No distortion of lower symmetry was looked for, except any that an order of spins or orbitals brings, so the crystal may be unstable against one.", "The values with spin–orbit coupling rest on a further run, with no atom moved. All the others leave it out.", "The hull is built from a list of measured and predicted phases of these elements, in the same method. Most of those were relaxed by a learned potential and then loosely by DFT, which in a few left the potential's cell as it was.", "In our tests the cohesive energies of 22 transition metals missed by 0.4 eV per atom on average, and a compound carries its elements' errors in proportion.", "The states at the Fermi level are averaged over about 0.1 eV.", "The formation energy is relative to bcc Ba, fcc Ir and grey Sn.", "Our list of phases has no other structure of this formula, so none was compared.", "r²SCAN puts grey tin, the reference for Sn, about 0.1 eV per atom too far below white tin, the metal (against the real difference in Mehl et al., arXiv:2010.07168). So a metal's formation energy can be about 0.1 eV too high for each Sn atom, as our fit to measured intermetallics also finds, with a wide scatter. That changes its energy above the hull only where elemental Sn is a competing phase."], "structure": {"cell": {"a": 4.391, "b": 12.666, "c": 7.71}, "sites": [["Ba", "4c", 0, 0.0528, 0.25], ["Ir", "4c", 0, 0.7823, 0.25], ["Sn", "8f", 0, 0.3328, 0.0516]], "relaxed_in": "r²SCAN", "before_relaxation": {"source": "a calculated one from the Alexandria database", "space_group": "Cmcm", "cell": {"a": 4.417, "b": 12.636, "c": 7.8}, "sites": [["Ba", "4c", 0, 0.0543, 0.25], ["Ir", "4c", 0, 0.7818, 0.25], ["Sn", "8f", 0, 0.3347, 0.0518]]}}, "values": {"formation_energy_eV_per_atom": -0.611, "energy_above_hull_meV_per_atom": 0, "cohesive_energy_eV_per_atom": 4.53, "band_gap_eV": 0.0, "states_at_fermi_level_per_eV_per_atom": 0.43, "unenhanced_sommerfeld_coefficient_mJ_per_K2_per_mol_of_atoms": 1.02, "density_g_per_cm3": 8.78, "volume_Å3_per_atom": 26.8, "magnetic_order": "none", "formation_energy_with_spin_orbit_eV_per_atom": -0.602, "band_gap_with_spin_orbit_eV": 0.0, "states_at_fermi_level_with_spin_orbit_per_eV_per_atom": 0.45, "dimensions_of_bonding": 3, "is_polar": false, "nearest_neighbours_Å": {"Ir–Sn": 2.74, "Ba–Ir": 3.43}, "neighbours": {"Ba": "3 Ir (1 at 3.43 and 2 at 3.64 Å), 10 Sn (4 at 3.51 and 6 at 3.86 Å) and 2 Ba at 4.08 Å", "Ir": "6 Sn (2 at 2.74 and 4 at 2.75 Å) and 3 Ba (1 at 3.43 and 2 at 3.64 Å)", "Sn": "3 Ir (1 at 2.74 and 2 at 2.75 Å), 3 Sn (1 at 3.06 and 2 at 3.14 Å) and 5 Ba (2 at 3.51 and 3 at 3.86 Å)"}, "lowest_mixture_of_other_formulas": [{"formula": "Ba2Ir4Sn5", "space_group": "Cmcm", "share_of_atoms": 0.55, "formation_energy_eV_per_atom": -0.516, "structure_is_by_analogy": true}, {"formula": "BaIrSn3", "space_group": "I4mm", "share_of_atoms": 0.25, "formation_energy_eV_per_atom": -0.582, "structure_is_by_analogy": true}, {"formula": "BaSn", "space_group": "Cmcm", "share_of_atoms": 0.2, "formation_energy_eV_per_atom": -0.846, "structure_is_from": "the Materials Project"}], "energy_above_that_mixture_meV_per_atom": -13}, "notes_on_the_results": {"notes": ["The relaxed crystal is itself among the listed phases, one built by analogy with a form of CaIrSn₂.", "No lower state came from starting with parallel or opposed spins."]}, "run_times": {"relaxation_and_ground_state": ["The learned potential PET-MAD, first guess at the structure, which DFT may not use (8 atoms): 10 s on 4 vCPUs (Intel Xeon).", "r²SCAN single point, 6 runs (8 atoms): from 10 s (144 k-points, light settings) to 32 s (144 k-points, spin-polarised, light settings) on 4 vCPUs (AMD EPYC), summing to 2.1 min.", "r²SCAN single point, 4 runs (16 atoms, 72 k-points, spin-polarised, light settings): 13 to 17 s each on 16 vCPUs (AMD EPYC), summing to 58 s.", "r²SCAN relaxation, 2 runs (8 atoms): 13 s (192 k-points, 5 steps) and 23 s (432 k-points, 4 steps) on 16 vCPUs (AMD EPYC).", "r²SCAN single point with band energies (8 atoms, 240 k-points, bands at 208 k-points): 20 s on 16 vCPUs (AMD EPYC).", "r²SCAN single point with density of states (8 atoms, 96 k-points, 768-point k-mesh for the density of states): 8 s on 16 vCPUs (AMD EPYC).", "r²SCAN+SOC single point with density of states (8 atoms, 96 k-points, 768-point k-mesh for the density of states): 31 s on 16 vCPUs (AMD EPYC).", "Together these used 50 vCPU-minutes."]}}